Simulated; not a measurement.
{"material": "Hf0.5Zr0.5O2 with Sc on 6.25% of the cation sites and compensating vacancies on 1.56% of the O sites, as a (001) film at -1% biaxial strain", "series": ["Hf0.5Zr0.5O2 with 2 X on cation sites and 1 anion vacancy, in a cell of 32 formula units, as a (001) film at -1% strain: the element X changes", "Hf0.5Zr0.5O2 with 2 Sc on cation sites and 1 anion vacancy, in a cell of 32 formula units, as a (001) film: the strain changes", "Fluorite oxides with 2 Sc on cation sites and 1 anion vacancy, in a cell of 32 formula units, as a (001) film at -1% strain: the host changes"], "method": "Plane-wave PAW DFT in our DFT code, with static nuclei, in a neutral periodic cell of 32 formula units, Hf15Zr15Sc2O63. Structures were searched with the learned potential PET-MAD, which also proposed the steps, and relaxed on r²SCAN+rVV10's forces at the k-point (¼, ¼, ¼). Values in r²SCAN, PBEsol and LDA are each relaxed again in that functional, on its own lattice, and HSE06's are single points on the r²SCAN+rVV10 structures. Energies, gaps and charges are taken on four k-points that include Γ, after a search for lower electronic states, which also tries spin in the main method, and in the others if the gap is narrow. A gap is between the last filled and the first empty level there, a defect's included. The smooth cutoff is centred at 570 eV, or 510 eV in HSE06. The film is a bulk cell with no surfaces, whose plane is held at this strain from the same composition's stress-free polar phase (positive is tensile). It can stretch and shear out of that plane. The polar phase's long axis is a, its polar and spacer layers alternate along b, and its polar axis is c. Space groups are those of the pure oxides. Each phase was tested for a plateau by relaxing its atoms further, towards 0.001 eV/Å, and then its cell if they moved, and any fall of over 0.5 meV per formula unit was kept. The cations are in one fixed quasi-random arrangement. Coordinations are Hoppe's effective ones, with their weighted bond lengths. PET-MAD tried each compensating vacancy or guest anion on each site in turn, separately in each stress-free phase. The search for the tetragonal phase leans against forms in which Hf and Zr lose their eighth bond, and of two searches for a sevenfold phase, one that keeps it whole is preferred to one that half collapses. Each rival phase is clamped to the same plane, in the lowest of the orientations that fit it best. The polar phase has the film's named orientation, and is listed again in its own lowest one, which is the fair match for its rivals. Lattices are in the first one's axes. The orientations that are tried follow the pure phase's shape and symmetry, so with dopants or vacancies an untried one can lie lower. The other methods keep the main one's orientations, which needn't be their lowest, as the functionals differ in how far they favour a denser one. A phase that wasn't found may last in an orientation that fits less well. Two cells' levels are lined up by the mean electrostatic potential at their O atoms. There is no vibrational, surface or interface energy.", "known_errors": ["The checks against measurements give mean differences, for r²SCAN+rVV10 unless another method is named. Our marks were set beforehand. A value's is in brackets, and changes between compositions or stresses have to be within 50% of their size, with 80% going the right way.", "The polar phase's lattice constants, against measured ones of HfO2 with Ce, Y or Zr and of ZrO2: 0.6% off on 16 values (mark 1%). This met our marks.", "The HSE06 gap, against a film of Hf0.5Zr0.5O2: 6% too high on 1 value (mark 10%). This met our marks.", "The tetragonal phase's energy over the monoclinic's at 0 K, against the heats of that change in hot HfO2 and ZrO2: 28% too high on 2 values (mark 30%); the change is 98% off. This missed our marks.", "Whether the dopants with which one lab found a high remanent polarisation (Y, La, Sr, Ba, Nd, Sm and Er) favour polar over monoclinic HfO2, at 6.25%, more than those with a low one (Al, Ga, In, Mg, Co and Ni): 42 of 42 pairs go the right way. This met our marks. The order within either group wasn't tested.", "Which way HfO2's phases move with more Y, Sr, Ba, Mg or Ce, against experiment: 5 of 6 go the right way. This met our marks. The wrong one is Mg's.", "Other dopants weren't checked, nor the effects of vacancies or strain.", "VASP's r²SCAN+rVV10 differs by 6% on 23 energies (of 36 meV per formula unit on average).", "In undoped crystals, on 33 energies (of 47 meV per formula unit on average), the differences from the RPA are 6% for r²SCAN+rVV10, 33% for r²SCAN, 13% for PBEsol, 35% for LDA and 50% for HSE06.", "A doped cell's stress-free phases are searched twice, the second time harder. So a lower form may remain.", "Another quasi-random arrangement of the dopants changed 84 energies between phases by 24% on average, and 28 meV per formula unit at most."], "energy_over_the_polar_phase_meV_per_formula_unit": {"monoclinic (P2₁/c)": {"r²SCAN+rVV10": -29.7, "r²SCAN": -44.1, "PBEsol": -44.9, "LDA": -33.2, "HSE06": -51.5, "methods_agree_on_the_sign": "yes"}, "antipolar orthorhombic (Pbca)": {"r²SCAN+rVV10": -18.8, "r²SCAN": -15.8, "PBEsol": -15.8, "LDA": -17.1, "HSE06": -14.1, "methods_agree_on_the_sign": "yes"}, "tetragonal (P4₂/nmc)": {"r²SCAN+rVV10": 33.3, "r²SCAN": 38.3, "PBEsol": 32.0, "LDA": 18.1, "HSE06": 35.4, "methods_agree_on_the_sign": "yes"}, "best-oriented polar": {"r²SCAN+rVV10": 0.0, "r²SCAN": 0.0, "PBEsol": 0.0, "LDA": 0.0, "HSE06": 0.0, "methods_agree_on_the_sign": "too close to tell"}}, "lowest_of_these": {"r²SCAN+rVV10": "monoclinic", "r²SCAN": "monoclinic", "PBEsol": "monoclinic", "LDA": "monoclinic", "HSE06": "monoclinic"}, "changes": {"from": "Hf0.5Zr0.5O2 with Sc on 6.25% of the cation sites and compensating vacancies on 1.56% of the O sites, as a (001) film at 0% biaxial strain", "the monoclinic (P2₁/c) phase's energy over that of the polar phase in the film's named orientation, in meV per formula unit": {"r²SCAN+rVV10": 3.2, "r²SCAN": 2.4, "PBEsol": 3.6, "LDA": 4.5, "HSE06": 3.1, "methods_agree_on_the_sign": "yes"}, "the antipolar orthorhombic (Pbca) phase's energy over that of the polar phase in the film's named orientation, in meV per formula unit": {"r²SCAN+rVV10": -6.6, "r²SCAN": -7.4, "PBEsol": -6.0, "LDA": -5.2, "HSE06": -8.7, "methods_agree_on_the_sign": "yes"}, "the tetragonal (P4₂/nmc) phase's energy over that of the polar phase in the film's named orientation, in meV per formula unit": {"r²SCAN+rVV10": -7.1, "r²SCAN": -5.0, "PBEsol": -7.7, "LDA": -12.2, "HSE06": -7.2, "methods_agree_on_the_sign": "yes"}, "the best-oriented polar phase's energy over that of the polar phase in the film's named orientation, in meV per formula unit": {"r²SCAN+rVV10": 0.0, "r²SCAN": 0.0, "PBEsol": 0.0, "LDA": 0.0, "HSE06": 0.0, "methods_agree_on_the_sign": "too close to tell"}, "the polar phase's gap, in eV": {"r²SCAN+rVV10": 0.01, "r²SCAN": 0.01, "PBEsol": 0.0, "LDA": 0.0, "HSE06": 0.0, "methods_agree_on_the_sign": "too close to tell"}, "the polar phase's last filled and first empty levels, in eV": {"HSE06": [0.02, 0.03]}}, "phases": {"polar orthorhombic (Pca2₁)": {"search": "PET-MAD relaxed 17 starts, of which 17 kept this phase, and r²SCAN+rVV10 refined 1.", "r²SCAN+rVV10": {"a_b_c_A": [5.189, 4.99, 5.107], "angles_deg": [89.8, 89.8, 90.0], "volume_per_cation_site_A3": 33.05, "by_element": {"Sc": {"coordination": 6.3, "bond_A": 2.128, "bader_charge_e": 2.11}, "Hf": {"coordination": 6.7, "bond_A": 2.121, "bader_charge_e": 2.72}, "Zr": {"coordination": 6.7, "bond_A": 2.134, "bader_charge_e": 2.69}, "O": {"coordination": 3.4, "bond_A": 2.126, "bader_charge_e": -1.35}}, "mean_anion_shifts_from_fluorite_A": {"tetragonal_along_a": 0.333, "polar_along_c": 0.279, "antipolar_along_c": 0.276}, "mean_stress_in_the_plane_GPa": -4.8, "rms_shift_from_the_pure_phase_A": 0.08}, "r²SCAN": {"a_b_c_A": [5.204, 5.0, 5.12], "angles_deg": [89.8, 89.8, 90.0]}, "PBEsol": {"a_b_c_A": [5.181, 4.984, 5.1], "angles_deg": [89.8, 89.8, 90.0]}, "LDA": {"a_b_c_A": [5.135, 4.946, 5.06], "angles_deg": [89.8, 89.8, 90.0]}, "gap_eV": {"r²SCAN+rVV10": 3.89, "r²SCAN": 3.96, "PBEsol": 3.49, "LDA": 3.45, "HSE06": 5.03}, "lowest_sites_found": [{"what": "anion vacancy", "bonded_sites": ["Hf", "Sc", "Zr"], "nearest_dopant_A": 2.0}]}, "monoclinic (P2₁/c)": {"search": "PET-MAD relaxed 20 starts, of which 20 kept this phase, and r²SCAN+rVV10 refined 4.", "r²SCAN+rVV10": {"a_b_c_A": [5.189, 4.99, 5.311], "angles_deg": [98.3, 90.0, 90.0], "volume_per_cation_site_A3": 34.01, "by_element": {"Sc": {"coordination": 6.2, "bond_A": 2.119, "bader_charge_e": 2.11}, "Hf": {"coordination": 6.6, "bond_A": 2.115, "bader_charge_e": 2.71}, "Zr": {"coordination": 6.6, "bond_A": 2.127, "bader_charge_e": 2.68}, "O": {"coordination": 3.4, "bond_A": 2.121, "bader_charge_e": -1.35}}, "mean_stress_in_the_plane_GPa": -5.2}, "r²SCAN": {"a_b_c_A": [5.204, 5.0, 5.339], "angles_deg": [98.4, 90.0, 90.0]}, "PBEsol": {"a_b_c_A": [5.181, 4.984, 5.319], "angles_deg": [98.6, 90.0, 90.0]}, "LDA": {"a_b_c_A": [5.135, 4.946, 5.268], "angles_deg": [98.7, 90.0, 90.0]}, "gap_eV": {"r²SCAN+rVV10": 4.0, "r²SCAN": 4.06, "PBEsol": 3.58, "LDA": 3.53, "HSE06": 5.14}, "last_filled_and_first_empty_levels'_shifts_from_the_polar_phase_eV": {"HSE06": [-0.11, 0.0]}, "lowest_sites_found": [{"what": "anion vacancy", "bonded_sites": ["Hf", "Sc", "Zr"], "nearest_dopant_A": 2.0}]}, "antipolar orthorhombic (Pbca)": {"search": "PET-MAD relaxed 19 starts, of which 19 kept this phase, and r²SCAN+rVV10 refined 3.", "r²SCAN+rVV10": {"a_b_c_A": [5.189, 4.99, 5.1], "angles_deg": [89.9, 89.8, 90.0], "volume_per_cation_site_A3": 33.01, "by_element": {"Sc": {"coordination": 6.3, "bond_A": 2.134, "bader_charge_e": 2.11}, "Hf": {"coordination": 6.8, "bond_A": 2.126, "bader_charge_e": 2.73}, "Zr": {"coordination": 6.7, "bond_A": 2.138, "bader_charge_e": 2.69}, "O": {"coordination": 3.4, "bond_A": 2.13, "bader_charge_e": -1.35}}, "mean_stress_in_the_plane_GPa": -3.2}, "r²SCAN": {"a_b_c_A": [5.204, 5.0, 5.113], "angles_deg": [89.9, 89.8, 90.0]}, "PBEsol": {"a_b_c_A": [5.181, 4.984, 5.094], "angles_deg": [89.9, 89.8, 90.0]}, "LDA": {"a_b_c_A": [5.135, 4.946, 5.053], "angles_deg": [89.9, 89.8, 90.0]}, "gap_eV": {"r²SCAN+rVV10": 3.96, "r²SCAN": 4.05, "PBEsol": 3.58, "LDA": 3.53, "HSE06": 5.12}, "last_filled_and_first_empty_levels'_shifts_from_the_polar_phase_eV": {"HSE06": [-0.11, -0.03]}, "lowest_sites_found": [{"what": "anion vacancy", "bonded_sites": ["Hf", "Sc", "Zr"], "nearest_dopant_A": 2.0}]}, "tetragonal (P4₂/nmc)": {"search": "PET-MAD relaxed 18 starts, of which 18 kept this phase, and r²SCAN+rVV10 refined 2.", "r²SCAN+rVV10": {"a_b_c_A": [5.189, 4.99, 5.079], "angles_deg": [90.4, 90.2, 90.0], "volume_per_cation_site_A3": 32.87, "by_element": {"Sc": {"coordination": 6.4, "bond_A": 2.149, "bader_charge_e": 2.13}, "Hf": {"coordination": 6.6, "bond_A": 2.13, "bader_charge_e": 2.73}, "Zr": {"coordination": 6.8, "bond_A": 2.154, "bader_charge_e": 2.7}, "O": {"coordination": 3.4, "bond_A": 2.142, "bader_charge_e": -1.36}}, "mean_stress_in_the_plane_GPa": -2.8, "rms_shift_from_the_pure_phase_A": 0.1, "share_of_Hf_and_Zr_with_eight_bonds_of_those_that_vacancies_allow": 1}, "r²SCAN": {"a_b_c_A": [5.204, 5.0, 5.094], "angles_deg": [90.4, 90.4, 90.0]}, "PBEsol": {"a_b_c_A": [5.181, 4.984, 5.071], "angles_deg": [90.4, 90.2, 90.0]}, "LDA": {"a_b_c_A": [5.135, 4.946, 5.026], "angles_deg": [90.4, 90.2, 90.0]}, "gap_eV": {"r²SCAN+rVV10": 4.49, "r²SCAN": 4.53, "PBEsol": 4.03, "LDA": 4.03, "HSE06": 5.63}, "last_filled_and_first_empty_levels'_shifts_from_the_polar_phase_eV": {"HSE06": [-0.11, 0.49]}, "lowest_sites_found": [{"what": "anion vacancy", "bonded_sites": ["Hf", "Hf", "Sc", "Zr"], "nearest_dopant_A": 2.0}]}, "non-polar orthorhombic (Pbcn)": {"search": "PET-MAD relaxed 19 starts, of which 16 kept this phase, and r²SCAN+rVV10 refined 1.", "not_found": "In r²SCAN+rVV10 it relaxed to a structure nearer to the monoclinic phase. It ended 0.16 Å rms from the pure monoclinic phase, with 0 atoms over 0.7 Å from its sites, and 25% of the way to the tetragonal phase. That end lies at -6.6 meV per formula unit from the polar phase."}, "best-oriented polar": {"search": "PET-MAD relaxed 20 starts, of which 20 kept this phase, and r²SCAN+rVV10 refined 4.", "r²SCAN+rVV10": {"a_b_c_A": [5.189, 4.99, 5.107], "angles_deg": [89.8, 89.8, 90.0], "volume_per_cation_site_A3": 33.05, "by_element": {"Sc": {"coordination": 6.3, "bond_A": 2.128, "bader_charge_e": 2.11}, "Hf": {"coordination": 6.7, "bond_A": 2.121, "bader_charge_e": 2.72}, "Zr": {"coordination": 6.7, "bond_A": 2.134, "bader_charge_e": 2.69}, "O": {"coordination": 3.4, "bond_A": 2.126, "bader_charge_e": -1.35}}, "mean_stress_in_the_plane_GPa": -4.8}, "r²SCAN": {"a_b_c_A": [5.204, 5.0, 5.12], "angles_deg": [89.8, 89.8, 90.0]}, "PBEsol": {"a_b_c_A": [5.181, 4.984, 5.1], "angles_deg": [89.8, 89.8, 90.0]}, "LDA": {"a_b_c_A": [5.135, 4.946, 5.06], "angles_deg": [89.8, 89.8, 90.0]}, "gap_eV": {"r²SCAN+rVV10": 3.89, "r²SCAN": 3.96, "PBEsol": 3.49, "LDA": 3.45, "HSE06": 5.03}, "last_filled_and_first_empty_levels'_shifts_from_the_polar_phase_eV": {"HSE06": [0.0, 0.0]}}}, "r²SCAN+rVV10_structure_of_the_polar_phase": {"cell_A": [[10.377, 0.0, 0.0], [0.0, 9.979, 0.0], [0.032, 0.038, 10.214]], "fractional_positions": {"Sc": "0.0154 0.0057 0.0021; 0.2249 0.5286 0.2608", "Hf": "0.0171 0.0104 0.4971; 0.9823 0.2388 0.7489; 0.0164 0.5091 0.5017; 0.9828 0.7431 0.2490; 0.2655 0.2430 0.4998; 0.2661 0.7425 0.5010; 0.5008 0.2354 0.2606; 0.4850 0.2405 0.7508; 0.5130 0.5090 0.9985; 0.5142 0.5108 0.4979; 0.4814 0.7386 0.2483; 0.7340 0.0100 0.7524; 0.7686 0.2391 0.9987; 0.7695 0.2411 0.5011; 0.7674 0.7402 0.9982", "Zr": "0.9868 0.2420 0.2456; 0.0179 0.5084 0.0016; 0.9827 0.7430 0.7526; 0.2335 0.0113 0.2497; 0.2310 0.0064 0.7467; 0.2570 0.2336 0.9836; 0.2337 0.5086 0.7472; 0.2634 0.7412 0.9987; 0.5152 0.0086 0.0045; 0.5158 0.0056 0.5029; 0.4849 0.7402 0.7503; 0.7405 0.0063 0.2498; 0.7325 0.5102 0.2491; 0.7337 0.5077 0.7503; 0.7669 0.7412 0.5007", "O": "0.1361 0.1463 0.1224; 0.1205 0.1500 0.3740; 0.1301 0.1471 0.6219; 0.1171 0.1451 0.8690; 0.0893 0.4030 0.1755; 0.1826 0.4135 0.4354; 0.0639 0.4106 0.6812; 0.1849 0.4103 0.9281; 0.1260 0.6536 0.1265; 0.1159 0.6513 0.3776; 0.1324 0.6463 0.6249; 0.1171 0.6426 0.8752; 0.0653 0.9147 0.1902; 0.1869 0.9151 0.4339; 0.0642 0.9109 0.6759; 0.1827 0.9088 0.9264; 0.3814 0.1396 0.1288; 0.3718 0.1070 0.3755; 0.3827 0.1071 0.6251; 0.3678 0.1001 0.8742; 0.4264 0.3462 0.4167; 0.3160 0.3373 0.6796; 0.4286 0.3405 0.9300; 0.3774 0.5995 0.1261; 0.3677 0.6103 0.3766; 0.3822 0.6041 0.6238; 0.3677 0.6048 0.8743; 0.3201 0.8459 0.1757; 0.4347 0.8396 0.4296; 0.3167 0.8383 0.6791; 0.4355 0.8389 0.9328; 0.6379 0.1457 0.1288; 0.6239 0.1436 0.3802; 0.6335 0.1470 0.6282; 0.6157 0.1461 0.8785; 0.5542 0.4087 0.1787; 0.6781 0.4059 0.4267; 0.5638 0.4093 0.6770; 0.6807 0.4086 0.9316; 0.6284 0.6458 0.1246; 0.6161 0.6455 0.3744; 0.6310 0.6436 0.6240; 0.6182 0.6453 0.8757; 0.5631 0.9156 0.1871; 0.6859 0.9112 0.4338; 0.5651 0.9122 0.6840; 0.6820 0.9122 0.9344; 0.8837 0.1064 0.1244; 0.8709 0.1061 0.3753; 0.8820 0.1028 0.6238; 0.8648 0.1073 0.8722; 0.8190 0.3434 0.1776; 0.9323 0.3421 0.4289; 0.8157 0.3386 0.6788; 0.9347 0.3391 0.9296; 0.8811 0.6033 0.1257; 0.8673 0.6037 0.3749; 0.8824 0.6047 0.6260; 0.8663 0.6024 0.8761; 0.8135 0.8353 0.1801; 0.9339 0.8409 0.4301; 0.8130 0.8388 0.6839; 0.9313 0.8375 0.9317"}}, "run_times": ["one phase's search with PET-MAD, and its r²SCAN+rVV10 relaxations in our DFT code, 5 runs (95 atoms): 687 to 1,662 s each on 4 vCPUs (AMD EPYC).", "one phase's search with PET-MAD, and its r²SCAN+rVV10 relaxations in our DFT code, 5 runs (95 atoms): 828 to 2,273 s each on 8 vCPUs (AMD EPYC).", "tighter r²SCAN+rVV10 relaxations of the phases in our DFT code, 6 runs (95 atoms): 42 to 157 s each on 8 vCPUs (AMD EPYC, Intel Xeon).", "one phase's r²SCAN+rVV10 relaxations in our DFT code as a clamped film, with starts and steps from PET-MAD, 6 runs (95 atoms): 93 to 809 s each on 8 vCPUs (AMD EPYC, Intel Xeon).", "r²SCAN+rVV10 single points in our DFT code, with a search for lower electronic states and Bader charges (95 atoms): 3,925 s on 8 vCPUs (Intel Xeon).", "the phases, bands and saddle relaxed again in r²SCAN, in our DFT code, with steps from PET-MAD (95 atoms): 2,764 s on 8 vCPUs (Intel Xeon).", "tighter r²SCAN relaxations of the phases in our DFT code (95 atoms): 231 s on 8 vCPUs (AMD EPYC).", "r²SCAN single points in our DFT code, with a search for lower electronic states (95 atoms): 630 s on 8 vCPUs (AMD EPYC).", "the phases, bands and saddle relaxed again in PBEsol, in our DFT code, with steps from PET-MAD (95 atoms): 1,774 s on 8 vCPUs (Intel Xeon).", "tighter PBEsol relaxations of the phases in our DFT code (95 atoms): 229 s on 8 vCPUs (Intel Xeon).", "PBEsol single points in our DFT code, with a search for lower electronic states (95 atoms): 256 s on 8 vCPUs (Intel Xeon).", "the phases, bands and saddle relaxed again in LDA, in our DFT code, with steps from PET-MAD (95 atoms): 2,207 s on 8 vCPUs (Intel Xeon).", "tighter LDA relaxations of the phases in our DFT code (95 atoms): 1,002 s on 8 vCPUs (Intel Xeon).", "LDA single points in our DFT code, with a search for lower electronic states (95 atoms): 457 s on 8 vCPUs (Intel Xeon).", "HSE06 single points in our DFT code, with a search for lower electronic states (95 atoms): 4,206 s on 16 vCPUs (Intel Xeon)."]}